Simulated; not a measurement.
{"formula": "LaTiSiO5", "space_group": "C2/c", "property": "orbital make-up of the electronic states", "method": {"name": "r²SCAN+U (U = 1.4 eV on Ti), with Löwdin's projections of the states", "program": "our DFT code", "known_error": "In our tests on eleven compounds of Cr to Ni, VASP's U, which acts on other orbitals than our DFT code's, gave the d states 1 to 9 points more of the valence edge, in one made the lowest empty state another band's, and moved the d states' centre up by up to 0.4 eV and the anion's p down by up to 0.6 in the five where those were compared, while another choice of orbitals often changes a share by 10 to 60% of itself."}, "notes": ["Our DFT code projects the states on free atoms' orbitals, made orthogonal by Löwdin's method, and our own script averages over energy, so counts and shares are approximate.", "A shell's centre is the mean energy of the middle 80% of its filled states, over all its element's atoms, and its marks are the means around their 10% and 90% points. Its count includes its share of the bonds, so a formally empty shell has one too.", "What a shell has below the lowest energy that is counted, as in the 2s bands of N, O and F, is left out, so its count can be short.", "Energies are from the valence-band top, and states are counted down to −12 eV. A shell may have gaps between its marks, so its centre is a mean and needn't be a level. Weight in a distant band can pull a mark far out, and the centre too.", "The U lowers the filled states of the shell that it acts on and raises the empty ones, so these figures depend on its size.", "The shares of the highest filled and the lowest empty state are means over any states that are degenerate with them. Those within 0.3 eV can differ, since a flatter band nearby can outweigh that state.", "The rest of the states lies in shells that aren't named, such as most elements' outer s, or in no orbital, as between the atoms. Most metals' empty p shells aren't projected on, so their neighbours' counts and shares take in part of that weight.", "The d shell of La is wide enough to take in part of the neighbours' states, so its weight in the filled states can be too high.", "The f shell of La is empty in the free atom, so its count is mixed in from other states, and its weight in the filled states depends much on the projection.", "r²SCAN puts the empty f levels of La too low, so their share of the lowest empty states can be too high.", "The remaining notes are on the crystal's structure and ground state.", "r²SCAN+U can choose the wrong magnetic order, or give one to a crystal that really has none.", "A U can give moments to a compound with one d electron that really has none, as it does the metal SrVO₃, and VO₂, whose ions really pair."], "caution": "The crystal's structure or ground state is in some doubt; see the notes after the results.", "structure": {"cell": {"a": 6.694, "b": 9.146, "c": 6.986, "beta": 111.29}, "sites": [["La", "4e", 0, 0.337, 0.25], ["Ti", "4a", 0, 0, 0], ["Si", "4e", 0, 0.6827, 0.25], ["O", "4e", 0, 0.0803, 0.25], ["O", "8f", 0.1101, 0.2145, 0.6234], ["O", "8f", 0.1692, 0.4257, 0.919]], "relaxed_in": "r²SCAN+U (U = 1.4 eV on Ti)", "starting_structure": "a calculated one from the Open Quantum Materials Database"}, "values": {"filled_shells": {"La 5d": {"electrons_per_atom": 1.1, "centre_eV": -5.2, "lower_mark_eV": -7.1, "upper_mark_eV": -3.5}, "La 4f": {"electrons_per_atom": 0.2, "centre_eV": -4.1, "lower_mark_eV": -6.4, "upper_mark_eV": -2.4}, "Ti 3d": {"electrons_per_atom": 2.1, "centre_eV": -2.91, "lower_mark_eV": -6.3, "upper_mark_eV": 0.0}, "Si 3p": {"electrons_per_atom": 0.8, "centre_eV": -6.49, "lower_mark_eV": -7.0, "upper_mark_eV": -4.9}, "O 2p": {"electrons_per_atom": 5.0, "centre_eV": -4.72, "lower_mark_eV": -7.1, "upper_mark_eV": -3.1}}, "shares_within_0.3_eV_of_the_valence_band_top_percent": {"Ti 3d": 84, "O 2p": 12, "La 4f": 1, "La 5d": 1, "Si 3p": 1, "the rest": 1}, "shares_within_0.3_eV_of_the_conduction_band_bottom_percent": {"Ti 3d": 82, "La 4f": 7, "O 2p": 4, "La 5d": 4, "the rest": 2}, "shares_of_the_highest_filled_state_percent": {"Ti 3d": 83, "O 2p": 13, "La 4f": 1, "La 5d": 1, "the rest": 2}, "shares_of_the_lowest_empty_state_percent": {"Ti 3d": 86, "La 5d": 9, "O 2p": 2, "La 4f": 1, "the rest": 3}}, "ground_state": {"method": "r²SCAN+U", "program": "our DFT code", "energy_above_hull_meV_per_atom": 0, "magnetic_order": "antiferromagnetic"}, "notes_on_the_results": {"notes": ["The remaining notes are on the crystal's structure and ground state.", "The electrons with a U may settle in several states, and this is the lowest that a search found in this cell."]}, "run_times": {"this_property": ["Our DFT code, r²SCAN+U single point with density of states (32 atoms, 48 k-points, 486-point k-mesh for the density of states, spin-polarised): 2.5 min on 16 vCPUs (AMD EPYC)."]}}